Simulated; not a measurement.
{"material": "amorphous Zr₅₅Si₃₆Hf₉ oxide", "family": "amorphous high-κ oxides", "design": {"base": "Zr", "second": "Hf", "second_percent": 9, "third": "Si", "third_percent": 36, "fourth": null, "fourth_percent": 0, "nitrogen": 0}, "nominal_atomic_percent": {"Hf": 3.0, "O": 66.67, "Si": 12.0, "Zr": 18.33}, "method": "One cell of this glass, which learned potentials quenched from the melt and DFT then relaxed. One cell's values scatter about the glass's. Springs kept the hot anions from pairing. So fast a quench leaves more disorder than a real glass has, and the composition may really crystallise or unmix. VASP then calculated the cells in r²SCAN+rVV10 at one k-point, without spin. A cell counts as relaxed if no force is over 0.15 eV/Å. A learned potential proposes how the ions follow a strain or a field, and directions in which it slides are pinned. That can leave one cell's modulus a fifth too high. The moduli are Voigt's averages, an upper bound. Neighbours are counted within 1.32 times the cation's usual distance to its three nearest anions, and their means are over the cations. The mean bond length averages each kind of bond's median. The formation energy is from the elements' crystals and molecules, whose runs had their own cutoff and k-meshes, with no correction. The electrons' responses are plain r²SCAN's. The spectrum is of independent electrons on a finer mesh, with the empty bands raised by HSE06's shift. Tauc's line is fitted where α is 30,000 to 200,000 per cm, and no gap is given where it ends well below the cells' lowest transitions. The index is at 633 nm, from ε∞ in a finite field, with that spectrum's dispersion.", "check_against_measurements": {"summary": "Against measurements on dense films and bulk glasses of oxides and oxynitrides, this method's mean error, and its root-mean-square error in a change, were: density 1% low and 5% (45 cases); Young's modulus 18% low and 21% (29 cases); index 1% high and 3% (34 cases); dielectric constant κ 3% low and 37% (76 cases); Tauc gap 13% low and 23% (31 cases, and 1 with no value). Over amorphous materials of all sorts, they were 1% high and 2% for 50 bond lengths, and 1% high and 13% for 53 coordination numbers. No formation energy or thermal conductivity was compared.", "properties": {"density": {"bar": "met", "least_change_taken_as_resolved": "12%"}, "Young's modulus": {"bar": "missed, with an error in a change of 21% (23% among films), against a bar of 11% and 64% for predicting no change", "least_change_taken_as_resolved": "26%"}, "refractive index": {"bar": "missed, with an error in a change of 4.1% among films, against a bar of 3.5% and 19% for predicting no change", "least_change_taken_as_resolved": "7%"}, "dielectric constant κ": {"bar": "missed, with an error in a change of 37% (45% among films), against a bar of 15% and 90% for predicting no change", "least_change_taken_as_resolved": "57%"}, "Tauc gap": {"bar": "missed, with an error in a change of 23%, against a bar of 9% and 39% for predicting no change", "least_change_taken_as_resolved": "26%"}, "mean bond length": {"bar": "missed, with an error in a change of 2.7% among films, against a bar of 2% and 22% for predicting no change", "least_change_taken_as_resolved": "4%"}, "mean coordination number": {"bar": "missed, with an error in a change of 13% (15% among films), against a bar of 10% and 69% for predicting no change", "least_change_taken_as_resolved": "17%"}}}, "known_limit": "In the comparison with measurements, five of nine films with much La or Zr had a calculated κ of 1.6 to 1.8 times the measured one, though two of LaLuO₃ had a third too little. So a rise in κ that comes from adding either may not be real.", "atoms_in_the_cell": {"Hf": 3, "O": 68, "Si": 12, "Zr": 19}, "density_g_per_cm3": 4.894, "youngs_modulus_gpa": 115.485, "mean_coordination": 5.618, "mean_bond_length_angstrom": 2.009, "formation_energy_ev_per_atom": -3.375, "bulk_modulus_gpa": 81.116, "shear_modulus_gpa": 45.729, "failures": [], "structure_from_the_learned_potential": {"cubic_cell_side_angstrom": 10.856, "positions_angstrom": {"Hf": [[10.73, 2.483, 1.245], [7.007, 9.823, 5.423], [2.615, 3.31, 0.244]], "O": [[3.228, 7.682, 0.81], [10.596, 8.789, 2.965], [5.917, 1.634, 3.298], [9.776, 0.589, 8.898], [3.238, 9.796, 6.174], [8.043, 0.67, 4.539], [8.828, 5.557, 3.769], [3.723, 5.205, 10.146], [7.633, 9.394, 7.253], [6.209, 4.819, 2.87], [9.68, 3.036, 5.79], [2.864, 1.503, 4.671], [1.429, 8.764, 9.408], [6.295, 5.414, 5.451], [4.824, 6.74, 3.684], [8.36, 10.208, 2.206], [8.432, 8.574, 4.406], [10.514, 4.425, 2.109], [7.898, 5.119, 1.189], [0.259, 6.131, 5.478], [10.34, 2.05, 3.251], [5.403, 6.457, 0.703], [5.408, 6.015, 7.892], [6.268, 9.276, 3.466], [4.185, 0.974, 10.222], [9.411, 2.833, 10.701], [6.798, 2.506, 0.823], [5.495, 8.44, 6.041], [1.674, 8.467, 4.524], [8.766, 5.761, 9.732], [1.918, 9.923, 0.744], [6.46, 3.949, 9.472], [2.997, 3.024, 9.062], [1.41, 4.813, 0.444], [4.859, 9.807, 8.306], [4.361, 7.802, 9.513], [8.077, 2.698, 7.864], [3.865, 1.204, 7.413], [7.121, 0.399, 10.016], [0.84, 1.281, 6.852], [5.516, 0.293, 5.89], [7.281, 8.149, 9.574], [8.126, 3.194, 3.287], [1.453, 6.535, 2.54], [10.459, 0.452, 1.175], [10.488, 4.254, 8.318], [4.272, 4.05, 4.337], [5.046, 9.769, 0.79], [10.391, 10.214, 5.16], [1.897, 2.507, 2.128], [9.636, 9.125, 10.361], [3.612, 8.866, 3.134], [7.442, 7.766, 1.819], [2.982, 6.21, 5.506], [10.492, 6.814, 0.828], [2.219, 0.177, 9.052], [1.175, 1.927, 10.604], [1.987, 4.318, 6.823], [0.713, 8.729, 6.839], [10.537, 6.947, 8.328], [6.647, 2.775, 5.467], [3.697, 0.742, 2.264], [4.431, 3.156, 1.048], [1.336, 4.186, 4.345], [4.762, 3.66, 7.039], [8.413, 5.59, 7.239], [2.332, 6.738, 8.05], [1.352, 0.07, 3.4]], "Si": [[3.262, 1.43, 8.935], [0.543, 5.673, 1.516], [7.249, 2.055, 4.121], [5.335, 5.26, 4.19], [9.605, 5.609, 8.356], [2.437, 1.286, 3.081], [1.084, 7.779, 8.154], [7.793, 8.904, 2.909], [1.662, 5.232, 5.519], [4.054, 6.7, 10.661], [7.849, 4.781, 2.775], [4.43, 10.568, 6.959]], "Zr": [[8.291, 9.977, 9.139], [10.219, 4.011, 4.194], [3.436, 9.626, 10.244], [1.677, 8.557, 2.361], [0.421, 10.632, 10.27], [4.574, 2.453, 5.446], [1.404, 10.747, 5.678], [5.165, 8.152, 2.027], [3.678, 7.982, 4.982], [10.17, 2.455, 7.558], [6.805, 4.361, 7.133], [8.706, 7.219, 0.135], [9.965, 0.06, 3.229], [5.997, 4.374, 0.493], [7.784, 2.308, 9.844], [5.927, 7.92, 8.075], [5.337, 1.113, 1.287], [3.448, 5.0, 7.972], [10.595, 8.085, 4.983]]}}, "structure_relaxed_by_dft": {"cubic_cell_side_angstrom": 10.781, "positions_angstrom": {"Hf": [[10.718, 2.559, 1.217], [6.996, 9.771, 5.396], [2.691, 3.214, 0.228]], "O": [[3.194, 7.649, 0.789], [10.485, 8.683, 2.917], [5.944, 1.641, 3.257], [9.603, 0.659, 8.891], [3.21, 9.68, 6.16], [8.033, 0.69, 4.536], [8.785, 5.645, 3.816], [3.611, 5.143, 10.108], [7.593, 9.341, 7.229], [6.199, 4.817, 2.838], [9.662, 2.995, 5.775], [2.833, 1.434, 4.644], [1.391, 8.7, 9.375], [6.213, 5.398, 5.412], [4.731, 6.677, 3.618], [8.281, 10.174, 2.188], [8.364, 8.501, 4.38], [10.355, 4.448, 2.137], [7.905, 5.174, 1.208], [0.269, 6.009, 5.442], [10.306, 2.076, 3.224], [5.365, 6.421, 0.653], [5.339, 5.942, 7.872], [6.217, 9.224, 3.444], [4.099, 1.017, 10.162], [9.44, 2.919, 10.546], [6.889, 2.534, 0.868], [5.466, 8.389, 6.004], [1.644, 8.339, 4.486], [8.596, 5.675, 9.652], [1.901, 9.894, 0.749], [6.397, 3.879, 9.404], [2.947, 3.009, 8.948], [1.299, 4.556, 0.489], [4.873, 9.754, 8.271], [4.274, 7.723, 9.389], [8.055, 2.737, 7.814], [3.834, 1.186, 7.334], [6.999, 0.42, 10.064], [0.834, 1.233, 6.871], [5.478, 0.286, 5.82], [7.21, 8.085, 9.548], [8.12, 3.26, 3.342], [1.475, 6.454, 2.487], [10.368, 0.525, 1.155], [10.434, 4.35, 8.211], [4.23, 3.987, 4.253], [5.036, 9.691, 0.736], [10.31, 10.117, 5.106], [1.942, 2.415, 2.08], [9.548, 9.1, 10.331], [3.583, 8.826, 3.112], [7.385, 7.713, 1.801], [3.012, 6.119, 5.57], [10.498, 6.753, 0.704], [2.204, 0.121, 8.931], [1.199, 1.869, 10.473], [1.963, 4.157, 6.734], [0.688, 8.663, 6.785], [10.312, 7.022, 8.321], [6.612, 2.761, 5.467], [3.767, 0.686, 2.253], [4.496, 3.117, 1.053], [1.384, 4.143, 4.24], [4.712, 3.622, 6.978], [8.283, 5.649, 7.15], [2.167, 6.608, 8.04], [1.362, 10.779, 3.343]], "Si": [[3.199, 1.414, 8.837], [0.536, 5.609, 1.485], [7.244, 2.079, 4.12], [5.275, 5.216, 4.142], [9.46, 5.63, 8.279], [2.473, 1.197, 3.038], [0.997, 7.733, 8.126], [7.744, 8.851, 2.883], [1.694, 5.136, 5.465], [3.993, 6.64, 10.566], [7.844, 4.839, 2.799], [4.416, 10.471, 6.906]], "Zr": [[8.175, 9.922, 9.139], [10.172, 4.049, 4.223], [3.404, 9.554, 10.157], [1.657, 8.5, 2.328], [0.41, 10.588, 10.207], [4.531, 2.409, 5.4], [1.377, 10.634, 5.673], [5.134, 8.109, 1.995], [3.644, 7.917, 4.945], [10.153, 2.492, 7.568], [6.727, 4.324, 7.097], [8.648, 7.145, 0.124], [9.908, 0.108, 3.182], [6.032, 4.361, 0.503], [7.797, 2.286, 9.787], [5.903, 7.834, 8.01], [5.408, 1.099, 1.255], [3.368, 4.949, 7.904], [10.475, 7.978, 4.927]]}}, "run_times": ["melt and quench on the learned potential PET-MAD-S 1.6 (with VASP's single points, to correct its pressure), 6 runs (99 to 102 atoms): 4,852 to 8,356 s each on 4 vCPUs (AMD EPYC).", "r²SCAN+rVV10 relaxation in VASP, 6 runs (99 to 102 atoms): 338 to 713 s each on 16 vCPUs (AMD EPYC).", "r²SCAN response to a field in VASP, 4 runs (99 to 102 atoms): 1,049 to 5,145 s each on 16 vCPUs (AMD EPYC, Intel Xeon).", "r²SCAN+rVV10 force constants in VASP, 4 runs (99 to 102 atoms): 638 to 890 s each on 16 vCPUs (AMD EPYC).", "r²SCAN+rVV10 elastic constants in VASP, 6 runs (99 to 102 atoms): 701 to 1,259 s each on 16 vCPUs (AMD EPYC, Intel Xeon).", "HSE06 levels in VASP, 4 runs (99 to 102 atoms): 192 to 506 s each on 16 vCPUs (AMD EPYC).", "r²SCAN optical spectrum in VASP, 4 runs (99 to 102 atoms): 708 to 1,269 s each on 16 vCPUs (AMD EPYC)."]}